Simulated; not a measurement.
{"formula": "Pt5B2", "space_group": "C2/c", "property": "relaxed structure and formation energy", "method": {"name": "r²SCAN", "program": "our DFT code", "known_error": "On alloys and other crystals with few anions or none in our tests, it missed measured formation enthalpies by 0.05 eV per atom and volumes by 1.5% on average. Its competing phases and elements may have used one too. Put on one zero, their energies agreed within 0.13 meV per atom in nine of ten, but about one magnetic run in fifty ended in another state."}, "notes": ["A learned potential took the relaxation's first steps, and DFT finished it. No distortion of lower symmetry was looked for, except any that an order of spins or orbitals brings, so the crystal may be unstable against one.", "The values with spin–orbit coupling rest on a further run, with no atom moved. All the others leave it out. In our tests on six compounds, our DFT code and VASP differed by 0.01 eV per atom on average in the coupling's effect on the formation energy.", "The hull is built from a list of measured and predicted phases of these elements, in the same method. Most of those were relaxed by a learned potential and then loosely by DFT, which in a few left the potential's cell as it was.", "In our tests the cohesive energies of 22 transition metals missed by 0.4 eV per atom on average, and a compound carries its elements' errors in proportion.", "The states at the Fermi level are averaged over about 0.1 eV.", "A label such as Pt1 counts that element's sites, in the structure's order.", "The formation energy is relative to fcc Pt and α-rhombohedral B."], "values": {"formation_energy_eV_per_atom": -0.221, "energy_above_hull_meV_per_atom": 38, "cohesive_energy_eV_per_atom": 6.05, "band_gap_eV": 0.0, "states_at_fermi_level_per_eV_per_atom": 0.37, "unenhanced_sommerfeld_coefficient_mJ_per_K2_per_mol_of_atoms": 0.86, "density_g_per_cm3": 17.63, "volume_Å3_per_atom": 13.42, "magnetic_order": "none", "formation_energy_with_spin_orbit_eV_per_atom": -0.18, "band_gap_with_spin_orbit_eV": 0.0, "states_at_fermi_level_with_spin_orbit_per_eV_per_atom": 0.39, "dimensions_of_bonding": 3, "is_polar": false, "nearest_neighbours_Å": {"Pt–B": 2.1}, "neighbours": {"Pt1": "2 B at 2.16 Å (132° apart) and 6 Pt (2 at 2.72, 2 at 2.86 and 2 at 2.93 Å)", "Pt2": "2 B at 2.10 and 2.11 Å (125° apart) and 8 Pt at 2.72 to 3.00 Å", "Pt3": "3 B (1 at 2.16 and 2 at 2.17 Å) and 7 Pt at 2.82 to 3.04 Å", "B": "6 Pt at 2.10 to 2.17 Å [BPt₆ octahedron, angles 81 to 101°]"}, "lowest_mixture_of_other_formulas": [{"formula": "Pt3B", "space_group": "P222_1", "share_of_atoms": 0.571, "formation_energy_eV_per_atom": -0.238, "structure_is_by_analogy": true}, {"formula": "Pt2B", "space_group": "Pnnm", "share_of_atoms": 0.429, "formation_energy_eV_per_atom": -0.285, "structure_is_by_analogy": true}], "energy_above_that_mixture_meV_per_atom": 38}, "structure": {"cell": {"a": 13.727, "b": 4.78, "c": 5.879, "beta": 103.12}, "sites": [["Pt", "4e", 0, 0.0765, 0.25], ["Pt", "8f", 0.0917, 0.3979, 0.945], ["Pt", "8f", 0.1972, 0.1167, 0.6492], ["B", "8f", 0.1472, 0.2596, 0.2907]], "relaxed_in": "r²SCAN", "before_relaxation": {"source": "a calculated one from the Alexandria database", "space_group": "C2/c", "cell": {"a": 13.814, "b": 4.833, "c": 5.93, "beta": 103.78}, "sites": [["Pt", "4e", 0, 0.0786, 0.25], ["Pt", "8f", 0.0921, 0.3976, 0.9439], ["Pt", "8f", 0.1972, 0.1154, 0.6487], ["B", "8f", 0.1472, 0.2596, 0.2904]]}}, "notes_on_the_results": {"notes": ["Another structure of this formula, one built by analogy in space group C2/c too but with its atoms arranged differently, lies 34 meV per atom above the crystal.", "The relaxed crystal is itself among the listed phases, one from Alexandria.", "No lower state came from starting with parallel spins."]}, "run_times": {"relaxation_and_ground_state": ["The learned potential PET-MAD, first guess at the structure, which DFT may not use (14 atoms): 12 s on 4 vCPUs (Intel Xeon).", "Our DFT code, r²SCAN single point, 2 runs (14 atoms): 16 s (60 k-points, spin-polarised) and 17 s (200 k-points, light settings) on 4 vCPUs (AMD EPYC).", "Our DFT code, r²SCAN single point, 3 runs (14 atoms): from 7 s (200 k-points, spin-polarised, light settings) to 16 s (576 k-points) on 16 vCPUs (AMD EPYC), summing to 34 s.", "Our DFT code, r²SCAN relaxation, 2 runs (14 atoms): 14 s (200 k-points, 6 steps) and 28 s (576 k-points, 5 steps) on 16 vCPUs (AMD EPYC).", "Our DFT code, r²SCAN single point with band energies (14 atoms, 240 k-points, bands at 339 k-points): 21 s on 16 vCPUs (AMD EPYC).", "Our DFT code, r²SCAN single point with density of states (14 atoms, 100 k-points, 800-point k-mesh for the density of states): 13 s on 16 vCPUs (AMD EPYC).", "Our DFT code, r²SCAN+SOC single point with density of states (14 atoms, 100 k-points, 800-point k-mesh for the density of states): 50 s on 16 vCPUs (AMD EPYC).", "Together these used 46 vCPU-minutes."]}}